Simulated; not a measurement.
{"formula": "Ca2GeN2", "space_group": "Cmce", "property": "optical response and colour of a metal", "method": {"name": "r²SCAN", "program": "dft", "known_error": "In our tests on 21 metals, its reflectance near 633 nm missed the measured one by 4 percentage points in the median, but by 19 to 28 in copper, TiN and AuAl₂, and in an earlier test by 38 in VN."}, "notes": ["The spectrum is that of independent particles, without local fields or spin–orbit coupling. The free electrons' damping isn't calculated, but taken as 0.1 eV. The transitions between bands are smeared by 0.1 eV, and their lifetimes, which would smooth peaks and dips, are left out.", "A reflectance is a flat surface's at normal incidence, and the colour is that of its mirror reflection in daylight. They and ε are means over polarisations. The film is free-standing and has that mean ε, and the sunlight is AM1.5G. The sphere is far smaller than the wavelength, and a value for a range is a mean over photon energy. The dip is the lowest clear local minimum from 390 to 750 nm, and its place is only rough."], "caution": "Some of these results are doubtful; see the notes after them.", "values": {"unscreened_plasma_energy_of_free_electrons_eV": null, "polarisation_of_plasmon_and_onset": "none, as they are those of the mean ε", "lowest_plasmon_eV": null, "interband_onset_eV": null, "reflectance_percent": {"450 nm": 22, "550 nm": 19, "633 nm": 19, "650 nm": 19}, "permittivity_at_633_nm": {"ε1": 6.3, "ε2": 1.6}, "dip_in_reflectance": {"wavelength_nm": 610, "reflectance_percent": 18}, "interband_ε2": {"0.5 eV": 21, "0.75 eV": 6.8, "1 eV": 2.7, "1.25 eV": 1.0, "1.5 eV": 0.74, "2 eV": 1.6, "3 eV": 2.5, "5 eV": 6.1}, "colour_CIELAB": {"L*": 51, "a*": 1, "b*": -5, "C*": 5}, "sunlight_absorbed_by_an_opaque_piece_percent": 72, "daylight_through_a_10_nm_film_percent": 76, "width_of_hyperbolic_range_eV": 0.8, "absorption_of_a_small_sphere_in_water_um2_per_um3": {"400 to 700 nm": 4.9, "700 to 1350 nm": 9.9}, "mean_interband_ε2_from_800_to_2500_nm": 5.0}, "structure": {"cell": {"a": 5.025, "b": 10.839, "c": 11.519}, "sites": [["Ca", "8f", 0, 0.045, 0.1409], ["Ca", "8f", 0, 0.1424, 0.5536], ["Ge", "8f", 0, 0.2397, 0.3154], ["N", "8f", 0, 0.0721, 0.3573], ["N", "8f", 0, 0.157, 0.9429]], "relaxed_in": "r²SCAN", "starting_structure": "a guess, made by putting other elements into another crystal's structure, and relaxing or resizing it with learned potentials"}, "ground_state": {"method": "r²SCAN", "program": "dft", "energy_above_hull_meV_per_atom": 6, "magnetic_order": "none"}, "notes_on_the_results": {"notes": ["In this method it is a semimetal, whose few free carriers depend on how the Fermi level is smeared. Their plasma energy comes out about 0.8 eV (1.1 along a, 0.2 along b and 0.7 along c), which is too rough to count as a value, and the plasmon gets none either.", "Up to 8 eV, the mean ε₂ of the transitions between bands has local peaks of 8.0 at 4.3 eV and 6.1 at 6.8 eV. It is already over 1 at 0.3 eV, the lowest energy that is looked at, so no onset is given. But it falls under 1 higher up. Counting only energies below 5 eV, it stays there longest from 1.26 eV, and that stretch ends at 1.65 eV.", "At 633 nm, by axis, ε is 1.2 + 1.2i along a, 8.7 + 1.6i along b and 9.0 + 1.9i along c. Depending on the polarisation, it reflects 5% along a, 25% along b and 26% along c, a contrast of 20 points by the unrounded values.", "Between 0.5 and 5 eV, a small sphere of it in water absorbs with its most prominent peak at 1.38 eV, where its cross-section for each volume is 28 μm² per μm³ and ε is −3.3 + 1.7i for the polarisation that absorbs most. By 5 eV that cross-section has risen further, to 48. The sphere's plasmon needs ε₁ near −3.5 and a small ε₂.", "From 0.68 eV to 1.48 eV the crystal is hyperbolic: ε₁ is negative for one polarisation and positive for another, and in both larger in size than ε₂. The loss matters least at 1.20 eV, where ε is −7.1 + 3.0i along a, 7.3 + 0.25i along b and 7.1 + 0.38i along c. Its lower end is set by the negative ε₁, and just beyond it ε is −29 + 30i along a. Its upper end is set by the negative ε₁, and just beyond it ε is −1.5 + 1.6i along a.", "The remaining notes are on the crystal's structure and ground state.", "The crystal lies 6 meV per atom above another structure of this formula, one from the Materials Project in space group P4_2/mbc.", "The ground state's bands, in r²SCAN, touch or overlap only slightly, and that functional can close a real gap."]}, "run_times": {"this_property": ["r²SCAN single point with independent-particle optics (20 atoms, 192 k-points, 223 bands, k·p interpolation between the k-points): 59 s on 16 vCPUs (AMD EPYC)."]}}